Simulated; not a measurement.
{"formula": "ZnGa2O4", "space_group": "Fd-3m", "property": "an insulator's gap by self-consistent GW, the same whatever the starting functional", "method": {"name": "QSGW, starting from the crystal as relaxed in r²SCAN", "program": "VASP 6.6.1; our DFT code", "as_run": ["QSGW, by VASP on top of our DFT code's G₀W₀, on the structure that r²SCAN relaxed in our DFT code, without spin–orbit coupling or phonons. Starting from HSE06, the levels and orbitals are iterated in both G and the screening."], "by_quantity": ["band gap, least direct gap: QSGW"], "in_general": "Quasiparticle self-consistent GW iterates the levels and orbitals until they reproduce themselves, so it doesn't depend on the starting functional. Its screening lacks the attraction between electrons and holes and is too weak, so its gaps were 0.55 eV wider than measured ones on average over 154 crystals (Großmann and colleagues, 2025). Spin–orbit coupling and phonons, which both narrow gaps, are left out. Our DFT code calculates the first step and VASP the further cycles. Our own scripts extrapolate the first step in plane waves and k-points, add the cycles' change, corrected for their coarse mesh, and interpolate onto denser bands."}, "notes": ["QSGW, by VASP on top of our DFT code's G₀W₀, on the structure that r²SCAN relaxed in our DFT code, without spin–orbit coupling or phonons. Starting from HSE06, the levels and orbitals are iterated in both G and the screening."], "values": {"band_gap_by_QSGW_in_eV": 6.36, "least_direct_gap_by_QSGW_in_eV": 6.58}, "structure": {"origin_choice": 2, "cell": {"a": 8.328}, "sites": [["Zn", "8a", 0.125, 0.125, 0.125], ["Ga", "16d", 0.5, 0.5, 0.5], ["O", "32e", 0.2616, 0.2616, 0.2616]], "relaxed_in": "r²SCAN", "starting_structure": "a calculated one from the Materials Project"}, "notes_on_the_results": {"notes": ["Band gap by QSGW: 6.36 eV, indirect, from a point near k = (0.57, 0.57, 0) to Γ. The least direct gap is 6.58 eV, at Γ. Here k is in the reciprocal axes of the conventional cell.", "Between the two edge states HSE06 gives a gap of 4.41 eV, one step of GW from it gives 5.46 and QSGW gives 6.36."], "on_the_method": {"caveats": ["The numerical error is about ±0.15 eV, its largest part from interpolating between the mesh's k-points."], "uncertainty_of_the_calculation": {"band gap": "0.15 eV"}}}, "run_times": {"this_calculation": ["Our DFT code, G₀W₀@HSE06 quasiparticle energies with their ground state, 2 runs (14 atoms, 390 bands, 100 eV screening cutoff): 80 s (16 k-points) and 2.0 min (3×3×3 k-mesh) on 4 vCPUs (Intel Xeon).", "Our DFT code, G₀W₀@r²SCAN quasiparticle energies with their ground state, 4 runs (14 atoms, 4 k-points): from 14 s (390 bands, 100 eV screening cutoff) to 3.7 min (1,461 bands, 260 eV screening cutoff) on 4 vCPUs (Intel Xeon), summing to 5.9 min.", "Our DFT code, r²SCAN single point with band energies (14 atoms, 4×4×4 k-mesh, bands at 4 k-points): 2 s on 4 vCPUs (Intel Xeon)."]}}